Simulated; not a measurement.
{"material": "amorphous Zr₀.₈Ti₀.₂O₁.₂₂N₀.₅₂ on GaN", "family": "amorphous insulators on GaN and silicon carbide", "design": {"channel": "GaN", "host": "Zr", "guest": "Ti", "share": 0.2, "nitrogen": 0.3}, "what": "one periodic stack of amorphous Zr₀.₈Ti₀.₂O₁.₂₂N₀.₅₂ and GaN(0001), with two interfaces", "formula": "Ga120Ti8Zr32H18N144O53", "method": "Quenched from the melt with the learned potential PET-MAD, and partly relaxed in r²SCAN with the channel's inner planes held. The barriers use this stack's line-up, HSE06 edges for the channel, and dielectric-dependent PBE0 edges for the vibrating glass. The channel is two mirrored halves, whose backs are capped with hydrogen and face each other across a gap.", "check_against_measurements": {"summary": "Barriers for holes were compared with 18 photoemission values from three groups, mostly of simple oxides on GaN. A change of insulator within one group's values was 0.63 eV off, against 1.03 eV for predicting no change, but among the metal oxides alone it was hardly better than predicting no change. Barriers for electrons failed the same check (1.6 eV off, no better than no change), and oxynitrides, the interface's own dipole and the other properties are unchecked.", "properties": {"barrier for holes": {"bar": "missed, with an error in a change of 0.63 eV, where 0.5 was allowed and predicting no change gives 1.03", "least_change_taken_as_resolved": "0.65 eV"}}, "failed": {"barrier for electrons": "an error in a change of 1.63 eV, against a bar of 0.50 and 1.60 for predicting no change"}}, "known_limit": "Against 12 measured cases on GaN and SiC, ten of this method's conduction edges were within about 0.8 eV, as often high as low. MgO's was about 3 eV too low, and that of an oxide of Al and Ti 1.5 eV too high. So a change in the barrier for electrons between insulators was no better than predicting none.", "caveats": ["By our own rule, a cell is partly crystallised if its cations' strongest Bragg peak is over half a perfect crystal's. Glassy ones have 0.15 to 0.4 of it, and some lie between.", "The hybrid's gaps of these glasses can miss those of real films by about 2 eV either way. Silica's is 9.9 eV against a measured 8.9 (Afanas'ev and Stesmans, 2000), and MgO's barriers on GaN are 2.3 eV for holes and 0.1 for electrons, against a measured 1.2 and 2.8 (Supardan and colleagues, 2019)."], "against_photoemission": "This very pair wasn't compared. In the check's ZrO₂ on GaN, the insulator's conduction edge over the channel's valence edge is 0.32 eV below one group's measured value, and the barrier for holes is 0.75 eV above one group's measured value. Nitrogen moves the valence edge, and this design may miss by another amount.", "quench_ps": 13.8, "partly_crystallised": false, "strongest_bragg_peak_of_the_cations": 0.423, "barriers_ev": {"electrons": 0.411, "holes": 0.213}, "r2scan_gap_at_one_k_point_ev": 2.204, "largest_force_left_ev_angstrom": 0.595, "structure_from_learned_potential": {"lattice_angstrom": [[9.567, 5.524, 0.0], [-9.567, 5.524, 0.0], [0.0, 0.0, 44.506]], "sites_fractional": [["Ga", 0.9952, 0.5049, 0.6299], ["Ga", 0.166, 0.837, 0.6311], ["Ga", 0.9952, 0.0022, 0.6305], ["Ga", 0.1615, 0.3363, 0.6293], ["Ga", 0.3283, 0.6699, 0.6302], ["Ga", 0.3294, 0.1689, 0.6304], ["Ga", 0.4977, 0.502, 0.6264], ["Ga", 0.6639, 0.8366, 0.63], ["Ga", 0.498, 0.0016, 0.6308], ["Ga", 0.6588, 0.3309, 0.6294], ["Ga", 0.834, 0.6753, 0.6296], ["Ga", 0.8318, 0.1685, 0.6301], ["N", 0.1631, 0.6703, 0.6155], ["N", 0.3325, 0.0032, 0.6167], ["N", 0.1629, 0.1692, 0.6163], ["N", 0.3287, 0.5024, 0.6156], ["N", 0.4963, 0.8353, 0.6158], ["N", 0.4943, 0.3326, 0.6148], ["N", 0.6661, 0.6712, 0.6148], ["N", 0.831, 0.0022, 0.6153], ["N", 0.6635, 0.1675, 0.6162], ["N", 0.8263, 0.5017, 0.6165], ["N", 0.0019, 0.8392, 0.6159], ["N", 0.9956, 0.3371, 0.6159], ["Ga", 0.1664, 0.6674, 0.572], ["Ga", 0.3333, 0.0001, 0.5724], ["Ga", 0.1661, 0.1667, 0.5722], ["Ga", 0.3322, 0.5004, 0.5716], ["Ga", 0.4997, 0.8337, 0.5721], ["Ga", 0.4992, 0.3326, 0.5713], ["Ga", 0.6675, 0.6681, 0.5714], ["Ga", 0.8333, 0.0001, 0.5719], ["Ga", 0.6661, 0.1663, 0.5721], ["Ga", 0.8324, 0.5002, 0.5722], ["Ga", 0.0009, 0.8344, 0.5721], ["Ga", 0.9992, 0.3337, 0.572], ["N", 0.0, 0.5, 0.5577], ["N", 0.1667, 0.8333, 0.5577], ["N", 0.0, 0.0, 0.5577], ["N", 0.1667, 0.3333, 0.5577], ["N", 0.3333, 0.6667, 0.5577], ["N", 0.3333, 0.1667, 0.5577], ["N", 0.5, 0.5, 0.5577], ["N", 0.6667, 0.8333, 0.5577], ["N", 0.5, 0.0, 0.5577], ["N", 0.6667, 0.3333, 0.5577], ["N", 0.8333, 0.6667, 0.5577], ["N", 0.8333, 0.1667, 0.5577], ["Ga", 0.0, 0.5, 0.5137], ["Ga", 0.1667, 0.8333, 0.5137], ["Ga", 0.0, 0.0, 0.5137], ["Ga", 0.1667, 0.3333, 0.5137], ["Ga", 0.3333, 0.6667, 0.5137], ["Ga", 0.3333, 0.1667, 0.5137], ["Ga", 0.5, 0.5, 0.5137], ["Ga", 0.6667, 0.8333, 0.5137], ["Ga", 0.5, 0.0, 0.5137], ["Ga", 0.6667, 0.3333, 0.5137], ["Ga", 0.8333, 0.6667, 0.5137], ["Ga", 0.8333, 0.1667, 0.5137], ["N", 0.1667, 0.6667, 0.4993], ["N", 0.3333, 1.0, 0.4993], ["N", 0.1667, 0.1667, 0.4993], ["N", 0.3333, 0.5, 0.4993], ["N", 0.5, 0.8333, 0.4993], ["N", 0.5, 0.3333, 0.4993], ["N", 0.6667, 0.6667, 0.4993], ["N", 0.8333, 1.0, 0.4993], ["N", 0.6667, 0.1667, 0.4993], ["N", 0.8333, 0.5, 0.4993], ["N", 0.0, 0.8333, 0.4993], ["N", 1.0, 0.3333, 0.4993], ["Ga", 0.1667, 0.6667, 0.4554], ["Ga", 0.3333, 1.0, 0.4554], ["Ga", 0.1667, 0.1667, 0.4554], ["Ga", 0.3333, 0.5, 0.4554], ["Ga", 0.5, 0.8333, 0.4554], ["Ga", 0.5, 0.3333, 0.4554], ["Ga", 0.6667, 0.6667, 0.4554], ["Ga", 0.8333, 1.0, 0.4554], ["Ga", 0.6667, 0.1667, 0.4554], ["Ga", 0.8333, 0.5, 0.4554], ["Ga", 0.0, 0.8333, 0.4554], ["Ga", 1.0, 0.3333, 0.4554], ["N", 0.0, 0.5, 0.441], ["N", 0.1667, 0.8333, 0.441], ["N", 0.0, 0.0, 0.441], ["N", 0.1667, 0.3333, 0.441], ["N", 0.3333, 0.6667, 0.441], ["N", 0.3333, 0.1667, 0.441], ["N", 0.5, 0.5, 0.441], ["N", 0.6667, 0.8333, 0.441], ["N", 0.5, 0.0, 0.441], ["N", 0.6667, 0.3333, 0.441], ["N", 0.8333, 0.6667, 0.441], ["N", 0.8333, 0.1667, 0.441], ["Ga", 0.0, 0.5, 0.397], ["Ga", 0.1667, 0.8333, 0.397], ["Ga", 0.0, 0.0, 0.397], ["Ga", 0.1667, 0.3333, 0.397], ["Ga", 0.3333, 0.6667, 0.397], ["Ga", 0.3333, 0.1667, 0.397], ["Ga", 0.5, 0.5, 0.397], ["Ga", 0.6667, 0.8333, 0.397], ["Ga", 0.5, 0.0, 0.397], ["Ga", 0.6667, 0.3333, 0.397], ["Ga", 0.8333, 0.6667, 0.397], ["Ga", 0.8333, 0.1667, 0.397], ["N", 0.1667, 0.6667, 0.3826], ["N", 0.3333, 1.0, 0.3826], ["N", 0.1667, 0.1667, 0.3826], ["N", 0.3333, 0.5, 0.3826], ["N", 0.5, 0.8333, 0.3826], ["N", 0.5, 0.3333, 0.3826], ["N", 0.6667, 0.6667, 0.3826], ["N", 0.8333, 1.0, 0.3826], ["N", 0.6667, 0.1667, 0.3826], ["N", 0.8333, 0.5, 0.3826], ["N", 0.0, 0.8333, 0.3826], ["N", 1.0, 0.3333, 0.3826], ["H", 0.3333, 1.0, 0.3597], ["H", 0.1667, 0.1667, 0.3597], ["H", 0.3333, 0.5, 0.3597], ["H", 0.5, 0.8333, 0.3597], ["H", 0.6667, 0.6667, 0.3597], ["H", 0.6667, 0.1667, 0.3597], ["H", 0.8333, 0.5, 0.3597], ["H", 0.0, 0.8333, 0.3597], ["H", 1.0, 0.3333, 0.3597], ["Ga", 0.0001, 0.5012, 0.9985], ["Ga", 0.1646, 0.8278, 0.9977], ["Ga", 0.0035, 0.9981, 0.9996], ["Ga", 0.1636, 0.3296, 0.0004], ["Ga", 0.3313, 0.661, 0.9974], ["Ga", 0.3356, 0.1665, 0.0007], ["Ga", 0.5002, 0.4973, 0.9988], ["Ga", 0.6654, 0.8354, 0.0016], ["Ga", 0.4999, 0.9995, 0.0004], ["Ga", 0.669, 0.3327, 0.0021], ["Ga", 0.8355, 0.6694, 0.0004], ["Ga", 0.8359, 0.17, 0.0012], ["N", 0.1669, 0.6652, 0.0138], ["N", 0.3299, 0.9967, 0.0141], ["N", 0.1678, 0.1648, 0.0143], ["N", 0.3337, 0.4956, 0.0139], ["N", 0.4961, 0.8295, 0.0143], ["N", 0.5014, 0.3334, 0.0147], ["N", 0.6657, 0.6664, 0.0138], ["N", 0.8364, 0.0015, 0.0137], ["N", 0.6678, 0.165, 0.0153], ["N", 0.8348, 0.503, 0.0145], ["N", 0.0026, 0.8333, 0.0143], ["N", 0.0014, 0.3362, 0.0148], ["Ga", 0.1671, 0.6667, 0.0575], ["Ga", 0.3323, 0.9989, 0.058], ["Ga", 0.167, 0.1665, 0.0583], ["Ga", 0.3337, 0.5, 0.0578], ["Ga", 0.4985, 0.8321, 0.0581], ["Ga", 0.4999, 0.3337, 0.0585], ["Ga", 0.6663, 0.666, 0.0581], ["Ga", 0.8342, 0.0004, 0.0582], ["Ga", 0.6666, 0.166, 0.0588], ["Ga", 0.8345, 0.5009, 0.0583], ["Ga", 0.0012, 0.8335, 0.0581], ["Ga", 0.0007, 0.3346, 0.0585], ["N", 0.0, 0.5, 0.0727], ["N", 0.1667, 0.8333, 0.0727], ["N", 0.0, 0.0, 0.0727], ["N", 0.1667, 0.3333, 0.0727], ["N", 0.3333, 0.6667, 0.0727], ["N", 0.3333, 0.1667, 0.0727], ["N", 0.5, 0.5, 0.0727], ["N", 0.6667, 0.8333, 0.0727], ["N", 0.5, 0.0, 0.0727], ["N", 0.6667, 0.3333, 0.0727], ["N", 0.8333, 0.6667, 0.0727], ["N", 0.8333, 0.1667, 0.0727], ["Ga", 0.0, 0.5, 0.1167], ["Ga", 0.1667, 0.8333, 0.1167], ["Ga", 0.0, 0.0, 0.1167], ["Ga", 0.1667, 0.3333, 0.1167], ["Ga", 0.3333, 0.6667, 0.1167], ["Ga", 0.3333, 0.1667, 0.1167], ["Ga", 0.5, 0.5, 0.1167], ["Ga", 0.6667, 0.8333, 0.1167], ["Ga", 0.5, 0.0, 0.1167], ["Ga", 0.6667, 0.3333, 0.1167], ["Ga", 0.8333, 0.6667, 0.1167], ["Ga", 0.8333, 0.1667, 0.1167], ["N", 0.1667, 0.6667, 0.1311], ["N", 0.3333, 1.0, 0.1311], ["N", 0.1667, 0.1667, 0.1311], ["N", 0.3333, 0.5, 0.1311], ["N", 0.5, 0.8333, 0.1311], ["N", 0.5, 0.3333, 0.1311], ["N", 0.6667, 0.6667, 0.1311], ["N", 0.8333, 1.0, 0.1311], ["N", 0.6667, 0.1667, 0.1311], ["N", 0.8333, 0.5, 0.1311], ["N", 0.0, 0.8333, 0.1311], ["N", 1.0, 0.3333, 0.1311], ["Ga", 0.1667, 0.6667, 0.1751], ["Ga", 0.3333, 1.0, 0.1751], ["Ga", 0.1667, 0.1667, 0.1751], ["Ga", 0.3333, 0.5, 0.1751], ["Ga", 0.5, 0.8333, 0.1751], ["Ga", 0.5, 0.3333, 0.1751], ["Ga", 0.6667, 0.6667, 0.1751], ["Ga", 0.8333, 1.0, 0.1751], ["Ga", 0.6667, 0.1667, 0.1751], ["Ga", 0.8333, 0.5, 0.1751], ["Ga", 0.0, 0.8333, 0.1751], ["Ga", 1.0, 0.3333, 0.1751], ["N", 0.0, 0.5, 0.1894], ["N", 0.1667, 0.8333, 0.1894], ["N", 0.0, 0.0, 0.1894], ["N", 0.1667, 0.3333, 0.1894], ["N", 0.3333, 0.6667, 0.1894], ["N", 0.3333, 0.1667, 0.1894], ["N", 0.5, 0.5, 0.1894], ["N", 0.6667, 0.8333, 0.1894], ["N", 0.5, 0.0, 0.1894], ["N", 0.6667, 0.3333, 0.1894], ["N", 0.8333, 0.6667, 0.1894], ["N", 0.8333, 0.1667, 0.1894], ["Ga", 0.0, 0.5, 0.2334], ["Ga", 0.1667, 0.8333, 0.2334], ["Ga", 0.0, 0.0, 0.2334], ["Ga", 0.1667, 0.3333, 0.2334], ["Ga", 0.3333, 0.6667, 0.2334], ["Ga", 0.3333, 0.1667, 0.2334], ["Ga", 0.5, 0.5, 0.2334], ["Ga", 0.6667, 0.8333, 0.2334], ["Ga", 0.5, 0.0, 0.2334], ["Ga", 0.6667, 0.3333, 0.2334], ["Ga", 0.8333, 0.6667, 0.2334], ["Ga", 0.8333, 0.1667, 0.2334], ["N", 0.1667, 0.6667, 0.2478], ["N", 0.3333, 1.0, 0.2478], ["N", 0.1667, 0.1667, 0.2478], ["N", 0.3333, 0.5, 0.2478], ["N", 0.5, 0.8333, 0.2478], ["N", 0.5, 0.3333, 0.2478], ["N", 0.6667, 0.6667, 0.2478], ["N", 0.8333, 1.0, 0.2478], ["N", 0.6667, 0.1667, 0.2478], ["N", 0.8333, 0.5, 0.2478], ["N", 0.0, 0.8333, 0.2478], ["N", 1.0, 0.3333, 0.2478], ["H", 0.3333, 1.0, 0.2707], ["H", 0.1667, 0.1667, 0.2707], ["H", 0.3333, 0.5, 0.2707], ["H", 0.5, 0.8333, 0.2707], ["H", 0.6667, 0.6667, 0.2707], ["H", 0.6667, 0.1667, 0.2707], ["H", 0.8333, 0.5, 0.2707], ["H", 0.0, 0.8333, 0.2707], ["H", 1.0, 0.3333, 0.2707], ["Zr", 0.3284, 0.9856, 0.9363], ["Zr", 0.6017, 0.7712, 0.7589], ["O", 0.2205, 0.8758, 0.8381], ["Zr", 0.0073, 0.7268, 0.7035], ["N", 0.083, 0.9526, 0.7901], ["N", 0.5466, 0.6763, 0.8478], ["N", 0.313, 0.4789, 0.722], ["N", 0.2685, 0.3628, 0.7821], ["Zr", 0.1341, 0.496, 0.6973], ["Zr", 0.2296, 0.7114, 0.8128], ["N", 0.6593, 0.6694, 0.7183], ["O", 0.0111, 0.1491, 0.7914], ["O", 0.8628, 0.2879, 0.7786], ["O", 0.5134, 0.5128, 0.6679], ["O", 0.9445, 0.3099, 0.84], ["O", 0.3673, 0.1589, 0.845], ["Zr", 0.7805, 0.186, 0.8702], ["N", 0.6655, 0.8432, 0.6725], ["O", 0.6221, 0.3231, 0.6711], ["N", 0.3884, 0.8656, 0.9028], ["Ti", 0.4127, 0.6975, 0.8732], ["O", 0.3933, 0.3598, 0.9039], ["O", 0.0914, 0.0284, 0.8467], ["Zr", 0.3017, 0.4478, 0.9339], ["Zr", 0.5221, 0.3171, 0.9316], ["O", 0.4954, 0.8159, 0.723], ["O", 0.6553, 0.1807, 0.7211], ["O", 0.7454, 0.0796, 0.909], ["O", 0.301, 0.2117, 0.7269], ["N", 0.152, 0.8141, 0.9537], ["Zr", 0.4078, 0.5276, 0.8147], ["O", 0.7265, 0.9404, 0.7844], ["Zr", 0.5402, 0.2375, 0.8185], ["O", 0.3173, 0.1709, 0.6722], ["Zr", 0.8441, 0.5257, 0.8855], ["Ti", 0.8048, 0.8353, 0.6956], ["O", 0.6634, 0.8396, 0.959], ["N", 0.4978, 0.9998, 0.9584], ["O", 0.1103, 0.5105, 0.7897], ["N", 0.8413, 0.5517, 0.7251], ["O", 0.9792, 0.8732, 0.7238], ["Ti", 0.3835, 0.3923, 0.747], ["N", 0.762, 0.4364, 0.8428], ["O", 0.0107, 0.9978, 0.9574], ["N", 0.5071, 0.4891, 0.9543], ["O", 0.4557, 0.7308, 0.7926], ["Zr", 0.74, 0.8016, 0.8691], ["N", 0.9339, 0.3775, 0.897], ["Ti", 0.7243, 0.5532, 0.82], ["O", 0.8795, 0.928, 0.9064], ["Zr", 0.0708, 0.3251, 0.7658], ["O", 0.363, 0.1703, 0.9584], ["O", 0.1444, 0.331, 0.6718], ["O", 0.816, 0.1547, 0.671], ["O", 0.1477, 0.2977, 0.9586], ["Zr", 0.7892, 0.3533, 0.7435], ["O", 0.4186, 0.834, 0.8426], ["O", 0.5319, 0.5576, 0.7713], ["Zr", 0.963, 0.1181, 0.9315], ["Zr", 0.1598, 0.6382, 0.9305], ["Zr", 0.3902, 0.9879, 0.8663], ["O", 0.6798, 0.3316, 0.9607], ["O", 0.4964, 0.9996, 0.674], ["Zr", 0.1957, 0.1689, 0.8095], ["O", 0.8372, 0.7038, 0.9587], ["O", 0.3726, 0.009, 0.7288], ["N", 0.1075, 0.2376, 0.8994], ["N", 0.7678, 0.6568, 0.8989], ["N", 0.8481, 0.6992, 0.6725], ["O", 0.7881, 0.7519, 0.771], ["O", 0.0388, 0.1606, 0.7344], ["O", 0.0033, 0.5228, 0.671], ["O", 0.7507, 0.9919, 0.8506], ["Zr", 0.4741, 0.6396, 0.6945], ["O", 0.3694, 0.1779, 0.7872], ["Zr", 0.9349, 0.9723, 0.7635], ["O", 0.4243, 0.1407, 0.9013], ["O", 0.1585, 0.6789, 0.7196], ["Zr", 0.249, 0.1781, 0.8817], ["Ti", 0.7143, 0.5746, 0.7532], ["O", 0.8424, 0.7454, 0.8364], ["Zr", 0.3333, 0.834, 0.7003], ["N", 0.5932, 0.1179, 0.8483], ["Ti", 0.842, 0.3392, 0.9377], ["Zr", 0.9171, 0.4397, 0.8106], ["Zr", 0.4677, 0.1987, 0.7056], ["Zr", 0.6626, 0.6745, 0.9367], ["O", 0.1791, 0.8425, 0.6733], ["N", 0.2586, 0.5531, 0.8976], ["N", 0.3215, 0.6691, 0.673], ["Zr", 0.5998, 0.9517, 0.8169], ["O", 0.7779, 0.9482, 0.727], ["O", 0.2701, 0.8278, 0.7771], ["N", 0.9845, 0.4925, 0.9554], ["O", 0.2654, 0.5682, 0.8392], ["O", 0.0209, 0.6527, 0.8202], ["Zr", 0.6817, 0.5126, 0.6907], ["Ti", 0.0479, 0.8638, 0.8265], ["Zr", 0.6807, 0.0269, 0.6985], ["O", 0.6985, 0.3563, 0.9071], ["O", 0.0329, 0.6882, 0.8996], ["Zr", 0.1437, 0.1724, 0.6962], ["O", 0.1648, 0.9872, 0.9044], ["N", 0.5326, 0.0717, 0.7902], ["Zr", 0.9881, 0.8254, 0.9244], ["N", 0.5678, 0.3858, 0.7301], ["O", 0.242, 0.3179, 0.8446], ["N", 0.3108, 0.624, 0.9557], ["O", 0.5328, 0.4344, 0.8216], ["O", 0.9836, 0.3827, 0.7286], ["Ti", 0.364, 0.0141, 0.7714], ["O", 0.5689, 0.7489, 0.9034], ["Zr", 0.5721, 0.9187, 0.9292], ["O", 0.8569, 0.1923, 0.9588], ["O", 0.991, 0.0093, 0.6726], ["N", 0.7539, 0.4656, 0.7842], ["Zr", 0.1191, 0.3889, 0.8707]]}, "structure_after_r2scan": {"lattice_angstrom": [[9.567, 5.524, 0.0], [-9.567, 5.524, 0.0], [0.0, 0.0, 44.506]], "sites_fractional": [["Ga", 0.9936, 0.5006, 0.6302], ["Ga", 0.1641, 0.8327, 0.6315], ["Ga", 0.9939, 0.9976, 0.6311], ["Ga", 0.1599, 0.3312, 0.6297], ["Ga", 0.3263, 0.6644, 0.6307], ["Ga", 0.3283, 0.1647, 0.6306], ["Ga", 0.4963, 0.4976, 0.6266], ["Ga", 0.6629, 0.832, 0.6307], ["Ga", 0.4963, 0.997, 0.6312], ["Ga", 0.6569, 0.326, 0.6299], ["Ga", 0.8314, 0.6696, 0.6305], ["Ga", 0.8299, 0.1639, 0.6307], ["N", 0.1614, 0.6664, 0.6157], ["N", 0.3311, 0.9989, 0.6168], ["N", 0.1615, 0.1649, 0.6164], ["N", 0.3273, 0.4976, 0.6157], ["N", 0.4948, 0.8312, 0.6162], ["N", 0.4933, 0.3287, 0.6149], ["N", 0.6647, 0.667, 0.615], ["N", 0.83, 0.9983, 0.6157], ["N", 0.662, 0.1631, 0.6164], ["N", 0.8246, 0.497, 0.6167], ["N", 0.9996, 0.8343, 0.6164], ["N", 0.9941, 0.3329, 0.6162], ["Ga", 0.1663, 0.6671, 0.5722], ["Ga", 0.3332, 0.9996, 0.5726], ["Ga", 0.1659, 0.1662, 0.5723], ["Ga", 0.332, 0.5, 0.5718], ["Ga", 0.4996, 0.8332, 0.5724], ["Ga", 0.4991, 0.3322, 0.5715], ["Ga", 0.6675, 0.6678, 0.5717], ["Ga", 0.8331, 0.9997, 0.5722], ["Ga", 0.666, 0.1659, 0.5723], ["Ga", 0.8321, 0.4998, 0.5724], ["Ga", 0.0005, 0.8338, 0.5724], ["Ga", 0.999, 0.3333, 0.5722], ["N", 0.0, 0.5, 0.5577], ["N", 0.1667, 0.8333, 0.5577], ["N", 0.0, 0.0, 0.5577], ["N", 0.1667, 0.3333, 0.5577], ["N", 0.3333, 0.6667, 0.5577], ["N", 0.3333, 0.1667, 0.5577], ["N", 0.5, 0.5, 0.5577], ["N", 0.6667, 0.8333, 0.5577], ["N", 0.5, 0.0, 0.5577], ["N", 0.6667, 0.3333, 0.5577], ["N", 0.8333, 0.6667, 0.5577], ["N", 0.8333, 0.1667, 0.5577], ["Ga", 0.0, 0.5, 0.5137], ["Ga", 0.1667, 0.8333, 0.5137], ["Ga", 0.0, 0.0, 0.5137], ["Ga", 0.1667, 0.3333, 0.5137], ["Ga", 0.3333, 0.6667, 0.5137], ["Ga", 0.3333, 0.1667, 0.5137], ["Ga", 0.5, 0.5, 0.5137], ["Ga", 0.6667, 0.8333, 0.5137], ["Ga", 0.5, 0.0, 0.5137], ["Ga", 0.6667, 0.3333, 0.5137], ["Ga", 0.8333, 0.6667, 0.5137], ["Ga", 0.8333, 0.1667, 0.5137], ["N", 0.1667, 0.6667, 0.4993], ["N", 0.3333, 1.0, 0.4993], ["N", 0.1667, 0.1667, 0.4993], ["N", 0.3333, 0.5, 0.4993], ["N", 0.5, 0.8333, 0.4993], ["N", 0.5, 0.3333, 0.4993], ["N", 0.6667, 0.6667, 0.4993], ["N", 0.8333, 1.0, 0.4993], ["N", 0.6667, 0.1667, 0.4993], ["N", 0.8333, 0.5, 0.4993], ["N", 0.0, 0.8333, 0.4993], ["N", 1.0, 0.3333, 0.4993], ["Ga", 0.1667, 0.6667, 0.4554], ["Ga", 0.3333, 1.0, 0.4554], ["Ga", 0.1667, 0.1667, 0.4554], ["Ga", 0.3333, 0.5, 0.4554], ["Ga", 0.5, 0.8333, 0.4554], ["Ga", 0.5, 0.3333, 0.4554], ["Ga", 0.6667, 0.6667, 0.4554], ["Ga", 0.8333, 1.0, 0.4554], ["Ga", 0.6667, 0.1667, 0.4554], ["Ga", 0.8333, 0.5, 0.4554], ["Ga", 0.0, 0.8333, 0.4554], ["Ga", 1.0, 0.3333, 0.4554], ["N", 0.0, 0.5, 0.441], ["N", 0.1667, 0.8333, 0.441], ["N", 0.0, 0.0, 0.441], ["N", 0.1667, 0.3333, 0.441], ["N", 0.3333, 0.6667, 0.441], ["N", 0.3333, 0.1667, 0.441], ["N", 0.5, 0.5, 0.441], ["N", 0.6667, 0.8333, 0.441], ["N", 0.5, 0.0, 0.441], ["N", 0.6667, 0.3333, 0.441], ["N", 0.8333, 0.6667, 0.441], ["N", 0.8333, 0.1667, 0.441], ["Ga", 0.0, 0.5, 0.397], ["Ga", 0.1667, 0.8333, 0.397], ["Ga", 0.0, 0.0, 0.397], ["Ga", 0.1667, 0.3333, 0.397], ["Ga", 0.3333, 0.6667, 0.397], ["Ga", 0.3333, 0.1667, 0.397], ["Ga", 0.5, 0.5, 0.397], ["Ga", 0.6667, 0.8333, 0.397], ["Ga", 0.5, 0.0, 0.397], ["Ga", 0.6667, 0.3333, 0.397], ["Ga", 0.8333, 0.6667, 0.397], ["Ga", 0.8333, 0.1667, 0.397], ["N", 0.1667, 0.6667, 0.3826], ["N", 0.3333, 1.0, 0.3826], ["N", 0.1667, 0.1667, 0.3826], ["N", 0.3333, 0.5, 0.3826], ["N", 0.5, 0.8333, 0.3826], ["N", 0.5, 0.3333, 0.3826], ["N", 0.6667, 0.6667, 0.3826], ["N", 0.8333, 1.0, 0.3826], ["N", 0.6667, 0.1667, 0.3826], ["N", 0.8333, 0.5, 0.3826], ["N", 0.0, 0.8333, 0.3826], ["N", 1.0, 0.3333, 0.3826], ["H", 0.3333, 1.0, 0.3597], ["H", 0.1667, 0.1667, 0.3597], ["H", 0.3333, 0.5, 0.3597], ["H", 0.5, 0.8333, 0.3597], ["H", 0.6667, 0.6667, 0.3597], ["H", 0.6667, 0.1667, 0.3597], ["H", 0.8333, 0.5, 0.3597], ["H", 0.0, 0.8333, 0.3597], ["H", 1.0, 0.3333, 0.3597], ["Ga", 0.0051, 0.5016, 0.999], ["Ga", 0.1673, 0.8291, 0.9992], ["Ga", 0.005, 0.9998, 0.9993], ["Ga", 0.168, 0.3325, 0.0013], ["Ga", 0.3382, 0.667, 0.9975], ["Ga", 0.3417, 0.1718, 0.0002], ["Ga", 0.503, 0.4981, 0.9991], ["Ga", 0.67, 0.8362, 0.0013], ["Ga", 0.504, 0.0026, 0.0008], ["Ga", 0.6727, 0.3363, 1.0], ["Ga", 0.8379, 0.6688, 0.0014], ["Ga", 0.8389, 0.1697, 0.0009], ["N", 0.1719, 0.6664, 0.0141], ["N", 0.3334, 0.0003, 0.0142], ["N", 0.1712, 0.1659, 0.014], ["N", 0.3377, 0.5005, 0.0141], ["N", 0.5025, 0.8334, 0.0146], ["N", 0.5067, 0.3359, 0.0147], ["N", 0.6687, 0.6673, 0.0142], ["N", 0.8391, 0.0025, 0.014], ["N", 0.6723, 0.1696, 0.0145], ["N", 0.8386, 0.5029, 0.0144], ["N", 0.0041, 0.8348, 0.0146], ["N", 0.0034, 0.3352, 0.0151], ["Ga", 0.1676, 0.6665, 0.0577], ["Ga", 0.3327, 0.9997, 0.058], ["Ga", 0.1674, 0.1663, 0.058], ["Ga", 0.3344, 0.5009, 0.0578], ["Ga", 0.4994, 0.8326, 0.0582], ["Ga", 0.5009, 0.3339, 0.0583], ["Ga", 0.6664, 0.6663, 0.0582], ["Ga", 0.8344, 0.0006, 0.0582], ["Ga", 0.6673, 0.1671, 0.0583], ["Ga", 0.8343, 0.5002, 0.0582], ["Ga", 0.0011, 0.8339, 0.0583], ["Ga", 0.0006, 0.3342, 0.0585], ["N", 0.0, 0.5, 0.0727], ["N", 0.1667, 0.8333, 0.0727], ["N", 0.0, 0.0, 0.0727], ["N", 0.1667, 0.3333, 0.0727], ["N", 0.3333, 0.6667, 0.0727], ["N", 0.3333, 0.1667, 0.0727], ["N", 0.5, 0.5, 0.0727], ["N", 0.6667, 0.8333, 0.0727], ["N", 0.5, 0.0, 0.0727], ["N", 0.6667, 0.3333, 0.0727], ["N", 0.8333, 0.6667, 0.0727], ["N", 0.8333, 0.1667, 0.0727], ["Ga", 0.0, 0.5, 0.1167], ["Ga", 0.1667, 0.8333, 0.1167], ["Ga", 0.0, 0.0, 0.1167], ["Ga", 0.1667, 0.3333, 0.1167], ["Ga", 0.3333, 0.6667, 0.1167], ["Ga", 0.3333, 0.1667, 0.1167], ["Ga", 0.5, 0.5, 0.1167], ["Ga", 0.6667, 0.8333, 0.1167], ["Ga", 0.5, 0.0, 0.1167], ["Ga", 0.6667, 0.3333, 0.1167], ["Ga", 0.8333, 0.6667, 0.1167], ["Ga", 0.8333, 0.1667, 0.1167], ["N", 0.1667, 0.6667, 0.1311], ["N", 0.3333, 1.0, 0.1311], ["N", 0.1667, 0.1667, 0.1311], ["N", 0.3333, 0.5, 0.1311], ["N", 0.5, 0.8333, 0.1311], ["N", 0.5, 0.3333, 0.1311], ["N", 0.6667, 0.6667, 0.1311], ["N", 0.8333, 1.0, 0.1311], ["N", 0.6667, 0.1667, 0.1311], ["N", 0.8333, 0.5, 0.1311], ["N", 0.0, 0.8333, 0.1311], ["N", 1.0, 0.3333, 0.1311], ["Ga", 0.1667, 0.6667, 0.1751], ["Ga", 0.3333, 1.0, 0.1751], ["Ga", 0.1667, 0.1667, 0.1751], ["Ga", 0.3333, 0.5, 0.1751], ["Ga", 0.5, 0.8333, 0.1751], ["Ga", 0.5, 0.3333, 0.1751], ["Ga", 0.6667, 0.6667, 0.1751], ["Ga", 0.8333, 1.0, 0.1751], ["Ga", 0.6667, 0.1667, 0.1751], ["Ga", 0.8333, 0.5, 0.1751], ["Ga", 0.0, 0.8333, 0.1751], ["Ga", 1.0, 0.3333, 0.1751], ["N", 0.0, 0.5, 0.1894], ["N", 0.1667, 0.8333, 0.1894], ["N", 0.0, 0.0, 0.1894], ["N", 0.1667, 0.3333, 0.1894], ["N", 0.3333, 0.6667, 0.1894], ["N", 0.3333, 0.1667, 0.1894], ["N", 0.5, 0.5, 0.1894], ["N", 0.6667, 0.8333, 0.1894], ["N", 0.5, 0.0, 0.1894], ["N", 0.6667, 0.3333, 0.1894], ["N", 0.8333, 0.6667, 0.1894], ["N", 0.8333, 0.1667, 0.1894], ["Ga", 0.0, 0.5, 0.2334], ["Ga", 0.1667, 0.8333, 0.2334], ["Ga", 0.0, 0.0, 0.2334], ["Ga", 0.1667, 0.3333, 0.2334], ["Ga", 0.3333, 0.6667, 0.2334], ["Ga", 0.3333, 0.1667, 0.2334], ["Ga", 0.5, 0.5, 0.2334], ["Ga", 0.6667, 0.8333, 0.2334], ["Ga", 0.5, 0.0, 0.2334], ["Ga", 0.6667, 0.3333, 0.2334], ["Ga", 0.8333, 0.6667, 0.2334], ["Ga", 0.8333, 0.1667, 0.2334], ["N", 0.1667, 0.6667, 0.2478], ["N", 0.3333, 1.0, 0.2478], ["N", 0.1667, 0.1667, 0.2478], ["N", 0.3333, 0.5, 0.2478], ["N", 0.5, 0.8333, 0.2478], ["N", 0.5, 0.3333, 0.2478], ["N", 0.6667, 0.6667, 0.2478], ["N", 0.8333, 1.0, 0.2478], ["N", 0.6667, 0.1667, 0.2478], ["N", 0.8333, 0.5, 0.2478], ["N", 0.0, 0.8333, 0.2478], ["N", 1.0, 0.3333, 0.2478], ["H", 0.3333, 1.0, 0.2707], ["H", 0.1667, 0.1667, 0.2707], ["H", 0.3333, 0.5, 0.2707], ["H", 0.5, 0.8333, 0.2707], ["H", 0.6667, 0.6667, 0.2707], ["H", 0.6667, 0.1667, 0.2707], ["H", 0.8333, 0.5, 0.2707], ["H", 0.0, 0.8333, 0.2707], ["H", 1.0, 0.3333, 0.2707], ["Zr", 0.3309, 0.9954, 0.9386], ["Zr", 0.5846, 0.749, 0.76], ["O", 0.2039, 0.8464, 0.8386], ["Zr", 0.9991, 0.7111, 0.704], ["N", 0.0507, 0.9166, 0.7929], ["N", 0.5283, 0.6313, 0.8477], ["N", 0.3034, 0.461, 0.7228], ["N", 0.2555, 0.3296, 0.782], ["Zr", 0.1241, 0.4808, 0.6977], ["Zr", 0.2169, 0.6819, 0.8143], ["N", 0.648, 0.6525, 0.719], ["O", 0.9953, 0.126, 0.792], ["O", 0.8517, 0.2664, 0.7784], ["O", 0.5069, 0.5004, 0.6682], ["O", 0.9166, 0.2766, 0.8433], ["O", 0.341, 0.1252, 0.8465], ["Zr", 0.7472, 0.1679, 0.8753], ["N", 0.6588, 0.8295, 0.6732], ["O", 0.6165, 0.311, 0.6714], ["N", 0.3517, 0.8441, 0.907], ["Ti", 0.3973, 0.6562, 0.8716], ["O", 0.3683, 0.3414, 0.9053], ["O", 0.0672, 0.9912, 0.8487], ["Zr", 0.3192, 0.4571, 0.9358], ["Zr", 0.5351, 0.3272, 0.9264], ["O", 0.4837, 0.797, 0.7236], ["O", 0.6478, 0.1628, 0.7222], ["O", 0.7173, 0.0364, 0.9091], ["O", 0.2962, 0.1941, 0.727], ["N", 0.1541, 0.8174, 0.956], ["Zr", 0.3871, 0.4916, 0.8137], ["O", 0.7066, 0.9174, 0.7854], ["Zr", 0.5132, 0.1983, 0.8204], ["O", 0.3132, 0.1598, 0.6721], ["Zr", 0.8273, 0.4986, 0.8846], ["Ti", 0.7944, 0.8173, 0.6968], ["O", 0.6727, 0.8401, 0.9589], ["N", 0.4949, 0.9948, 0.9592], ["O", 0.0985, 0.4826, 0.7914], ["N", 0.8344, 0.5386, 0.7261], ["O", 0.9669, 0.8534, 0.7248], ["Ti", 0.3752, 0.3729, 0.7471], ["N", 0.7346, 0.3927, 0.8429], ["O", 0.9996, 0.9914, 0.9572], ["N", 0.5116, 0.4906, 0.9557], ["O", 0.4363, 0.7046, 0.7942], ["Zr", 0.7157, 0.7705, 0.8686], ["N", 0.9295, 0.3659, 0.8989], ["Ti", 0.6979, 0.5132, 0.8219], ["O", 0.8431, 0.8599, 0.9083], ["Zr", 0.0602, 0.3028, 0.766], ["O", 0.3795, 0.1848, 0.9585], ["O", 0.138, 0.3198, 0.672], ["O", 0.8083, 0.1423, 0.6715], ["O", 0.1722, 0.3256, 0.9603], ["Zr", 0.7813, 0.3376, 0.7441], ["O", 0.3995, 0.8008, 0.8464], ["O", 0.5189, 0.5356, 0.772], ["Zr", 0.9087, 0.0652, 0.9283], ["Zr", 0.1674, 0.6399, 0.9288], ["Zr", 0.3613, 0.9568, 0.8689], ["O", 0.6902, 0.3426, 0.9582], ["O", 0.4904, 0.989, 0.6743], ["Zr", 0.1708, 0.1317, 0.8109], ["O", 0.8386, 0.6902, 0.9597], ["O", 0.366, 0.9897, 0.7288], ["N", 0.0603, 0.1854, 0.8981], ["N", 0.6982, 0.5609, 0.9017], ["N", 0.8396, 0.6847, 0.6734], ["O", 0.7695, 0.7344, 0.772], ["O", 0.0322, 0.1415, 0.7345], ["O", 0.996, 0.511, 0.6715], ["O", 0.7216, 0.9449, 0.8514], ["Zr", 0.4646, 0.6234, 0.695], ["O", 0.3411, 0.1323, 0.7888], ["Zr", 0.9163, 0.9504, 0.7641], ["O", 0.4163, 0.1329, 0.9016], ["O", 0.1523, 0.6645, 0.7197], ["Zr", 0.2304, 0.1591, 0.8829], ["Ti", 0.709, 0.5584, 0.7545], ["O", 0.8231, 0.6983, 0.8414], ["Zr", 0.3257, 0.8194, 0.7001], ["N", 0.565, 0.0804, 0.8503], ["Ti", 0.8544, 0.3383, 0.9394], ["Zr", 0.9015, 0.4071, 0.8125], ["Zr", 0.4616, 0.181, 0.7057], ["Zr", 0.6697, 0.6662, 0.9367], ["O", 0.1725, 0.8302, 0.6736], ["N", 0.2433, 0.5306, 0.8991], ["N", 0.3141, 0.6532, 0.6734], ["Zr", 0.5799, 0.9223, 0.8189], ["O", 0.7665, 0.9308, 0.7278], ["O", 0.2459, 0.7988, 0.7787], ["N", 0.0025, 0.493, 0.9564], ["O", 0.2522, 0.5343, 0.8405], ["O", 0.0108, 0.61, 0.8275], ["Zr", 0.6726, 0.4977, 0.6918], ["Ti", 0.0262, 0.8296, 0.8291], ["Zr", 0.674, 0.0126, 0.6988], ["O", 0.687, 0.3005, 0.9028], ["O", 0.011, 0.6677, 0.9029], ["Zr", 0.1403, 0.1617, 0.6964], ["O", 0.1599, 0.9692, 0.9046], ["N", 0.5177, 0.0425, 0.7915], ["Zr", 0.0004, 0.8165, 0.9287], ["N", 0.5626, 0.3683, 0.7309], ["O", 0.2181, 0.2826, 0.8457], ["N", 0.3458, 0.6611, 0.9543], ["O", 0.5067, 0.392, 0.8208], ["O", 0.9774, 0.3671, 0.7292], ["Ti", 0.3522, 0.9831, 0.7716], ["O", 0.55, 0.7193, 0.9024], ["Zr", 0.5178, 0.86, 0.9341], ["O", 0.8589, 0.1852, 0.9585], ["O", 0.9891, 0.9996, 0.6731], ["N", 0.7506, 0.4544, 0.785], ["Zr", 0.0926, 0.3563, 0.8733]]}, "definitions": "The barrier for holes is the channel's valence edge less the insulator's, and that for electrons is the insulator's conduction edge less the channel's. By our own rule, the glass's valence edge passes over one filled level for every 20 anions, which in oxides usually puts it 0.2 to 0.7 eV under the highest, and with nitrogen can put it further. Its conduction edge passes over up to as many empty levels that are spread over fewer than ten atoms.", "run_times": ["r²SCAN and HSE06 on the channel's crystal (4 atoms): 11 s on 16 vCPUs (Intel Xeon).", "melt, quench and vibrations of the glass with PET-MAD, 6 runs (104 atoms): 1,680 to 4,623 s each on 4 vCPUs (AMD EPYC).", "r²SCAN relaxation of the glass in the DFT code, 6 runs (104 atoms): 252 to 1,016 s each on 16 vCPUs (Intel Xeon).", "levels of the glass in the DFT code, once with HSE06 and twice with dielectric-dependent PBE0, 6 runs (104 atoms): 358 to 567 s each on 16 vCPUs (Intel Xeon).", "melt and quench of the insulator on the channel with PET-MAD, 10 runs (285 atoms): 1,431 to 3,702 s each on 16 vCPUs (AMD EPYC).", "r²SCAN relaxation of the stack in the DFT code, 10 runs (375 atoms): 422 to 1,217 s each on 16 vCPUs (Intel Xeon)."]}